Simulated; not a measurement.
{"film": "amorphous In–Ga–Zn oxide (In:Ga:Zn = 3:2:1)", "defect": "one added H", "method": "Plane-wave PAW DFT in VASP 6.6.1, with the potentials In_d, Ga_d_GW, Zn, O and H, at 450 eV, in a periodic amorphous cell of about 72 metal atoms, made self-consistent at the one k-point (¼, ¼, ¼). Each run begins with a rough one in PBEsol, which in a charged cell gives a BRMIX warning, as it starts from neutral atoms. Every run is a single point at a structure that r²SCAN relaxed in our DFT code, in a cell that a learned potential had quenched. A defect's structure is a minimum from a search about one site. It needn't be the lowest there, nor its charge the stable one. The cell has one defect for about 100 O, and a uniform background cancels any charge. Its O are matched to the perfect film's by the least movement, which also names any vacant site, and a distance from the defect is from the nearest of that site and its H. r²SCAN and LAK are meta-GGAs, and HSE06 is a screened hybrid. A shift is a core electron's binding energy, as XPS sees it, less its element's mean in the perfect cell. An initial-state shift has no hole, and is that of the depth of r²SCAN's 1s level, for the metals too. A shift with the hole comes from the cost in total energy of taking an electron from one atom's O 1s, In 3d, Ga 2p or Zn 2p shell and out of the cell, while the valence electrons relax, without spin, and the atoms and the other core electrons are held. That cost less the 1s level's depth is set against its mean over eight O, or two atoms of that metal, drawn at random from the perfect cell, and the difference is added to the initial-state shift. A defect's cell is aligned with the perfect one on the levels of the half of the atoms that lie furthest from the defect. The atoms described are any hydroxyl's O, the nearest metal to any H on metal and, where electrons are trapped, the nearby metal or pair of metals whose spheres gain most s electrons in r²SCAN. Beside an H, those must also match the metals that hold the electrons in our DFT code. If that leaves no O or no metal, the most changed one is added, which is that within 4 Å whose 1s level the defect moves most, up or down. In, Ga and Zn count as bonded to O within 2.65, 2.35 and 2.5 Å, and to H within 2.45, 2.2 and 2.25, and H to O within 1.3. Sites with no such form, which can be most of them, give no value. Two sites that lead to one form count once, and a quantity is over those that have it in all its methods.", "film's_making": "The film is modelled by 8 cubic, periodic and stoichiometric cells of 174 atoms, with no surface and no hydrogen of their own. A learned potential cooled each from a melt, at 10 K/ps from 1,900 to 700 K, at no pressure. r²SCAN relaxed the cells to zero pressure, though a cube keeps a shear stress of about 1 GPa, and aged them: it put a vacancy (neutral, and +2) or a proton at each O, or a hydride beside each metal atom, relaxed, undid that and relaxed again, and kept any form that was over 0.04 eV lower with no O–O or metal–metal bond. A wider search can still find lower ones. A sputtered or ALD film isn't made so, and its structure may differ.", "known_errors": "An initial-state shift can have the wrong sign beside a defect: in our first 450 or so defects, r²SCAN's hole added 0.4 to 1.0 eV at a hydroxyl, and took 0.3 to 1.0 eV from a metal with trapped electrons, 0.2 ± 0.1 from a hydride's metal and 0.1 ± 0.2 from an O beside a vacancy. Beside a charged defect that was alone, with no free carriers, the shifts would be roughly 0.2 eV higher for each positive charge and lower for each negative one, which can be 100% of them, and that isn't added. The few drawn atoms leave the zero of the shifts with a hole unsure by about 0.04 eV, or 8% of a shift of 0.5 eV. In five defects' cells, a cutoff of 600 eV or four k-points moved r²SCAN's shifts by at most 0.01 eV, or 2% of their mean size. Between gases, such shifts were within about 5% of those of PySCF with all electrons, though each metal had only two or three gases. No larger cell was tried, and no second code has repeated a film.", "lab_check": "Against hydroxyls' measured O 1s shifts in eight crystalline hydroxides and oxyhydroxides, r²SCAN's were 14% (0.16 eV) off on average, mostly too small, which passes our bar of 25%. LAK's and HSE06's were 12% off. In amorphous InGaZnO₄, ZnGa₂O₄ and ZnAl₂O₄, seven separations of O 1s from a metal's line, less the same in that metal's own oxide, were 92% (0.23 eV) off in r²SCAN, which misses that bar, though the sources themselves scatter by 0.1 to 0.3 eV. The shifts of metal–metal bonds in GaSe and InSe had the right sign and were 33% too small, but are too few for a test. No shift at a vacancy or a hydride was checked.", "summary_of": "XPS shifts", "density_g/cm³": 6.15, "cells": 8, "the Ga 2p shift of a metal with a share of the trapped electrons at charge −1 (with two electrons trapped on metals), with the hole, in eV": {"values": 5, "how_many_of_those_are_of_a_form_that": {"is shallow in r²SCAN, and may ionise in a larger cell": 4, "lies over another that a wider search found at its site": 3, "is of a sort that in HSE06 is almost never as stable as charge +1, except in Ga-rich films with no In": 5, "relaxes to another structure in HSE06": 1, "leaves a lasting rearrangement of the film": 2}, "mean": {"r²SCAN": -0.76, "LAK": -0.82, "HSE06": -0.87}, "standard_deviation": {"r²SCAN": 0.35, "LAK": 0.38, "HSE06": 0.45}, "least": {"r²SCAN": -1.29, "LAK": -1.41, "HSE06": -1.56}, "most": {"r²SCAN": -0.42, "LAK": -0.43, "HSE06": -0.44}}, "the Ga 2p shift of the most changed metal within 4 Å at charge +1, with the hole, in eV": {"values": 16, "how_many_of_those_are_of_a_form_that": {"leaves a lasting rearrangement of the film": 1, "lies over another that a wider search found at its site": 1}, "mean": {"r²SCAN": 0.19, "LAK": 0.2, "HSE06": 0.19}, "standard_deviation": {"r²SCAN": 0.24, "LAK": 0.24, "HSE06": 0.26}, "least": {"r²SCAN": -0.35, "LAK": -0.38, "HSE06": -0.4}, "most": {"r²SCAN": 0.64, "LAK": 0.64, "HSE06": 0.68}, "mean_by_the_atom's_neighbours,_or_for_a_hydroxyl's_H_by_its_O's": {"4 O (12 values)": {"r²SCAN": 0.21, "LAK": 0.21, "HSE06": 0.22}, "5 O (4 values)": {"r²SCAN": 0.11, "LAK": 0.15, "HSE06": 0.11}}}, "the Ga 2p shift of the nearest metal to an H on metal at charge −1, with the hole, in eV": {"values": 9, "how_many_of_those_are_of_a_form_that": {"leaves a lasting rearrangement of the film": 3, "is of a sort that usually isn't the lowest at this charge": 9}, "mean": {"r²SCAN": -0.21, "LAK": -0.19, "HSE06": -0.23}, "standard_deviation": {"r²SCAN": 0.15, "LAK": 0.14, "HSE06": 0.15}, "least": {"r²SCAN": -0.45, "LAK": -0.39, "HSE06": -0.48}, "most": {"r²SCAN": 0.1, "LAK": 0.08, "HSE06": 0.06}, "mean_by_the_atom's_neighbours,_or_for_a_hydroxyl's_H_by_its_O's": {"3 O and 1 H (3 values)": {"r²SCAN": -0.07, "LAK": -0.09, "HSE06": -0.1}, "4 O and 1 H (4 values)": {"r²SCAN": -0.22, "LAK": -0.19, "HSE06": -0.24}}}, "the In 3d shift of a metal with a share of the trapped electrons at charge −1 (with two electrons trapped on metals), with the hole, in eV": {"values": 45, "how_many_of_those_are_of_a_form_that": {"is of a sort that in HSE06 is almost never as stable as charge +1, except in Ga-rich films with no In": 45, "leaves a lasting rearrangement of the film": 22, "is shallow in r²SCAN, and may ionise in a larger cell": 28, "lies over another that a wider search found at its site": 18}, "mean": {"r²SCAN": -0.36, "LAK": -0.37, "HSE06": -0.43}, "standard_deviation": {"r²SCAN": 0.23, "LAK": 0.25, "HSE06": 0.25}, "least": {"r²SCAN": -0.87, "LAK": -0.93, "HSE06": -0.98}, "most": {"r²SCAN": 0.09, "LAK": 0.09, "HSE06": 0.1}, "mean_by_the_atom's_neighbours,_or_for_a_hydroxyl's_H_by_its_O's": {"3 O (10 values)": {"r²SCAN": -0.41, "LAK": -0.42, "HSE06": -0.48}, "4 O (22 values)": {"r²SCAN": -0.33, "LAK": -0.34, "HSE06": -0.39}, "5 O (11 values)": {"r²SCAN": -0.37, "LAK": -0.4, "HSE06": -0.44}}}, "the In 3d shift of the most changed metal within 4 Å at charge +1, with the hole, in eV": {"values": 12, "how_many_of_those_are_of_a_form_that": {"leaves a lasting rearrangement of the film": 2}, "mean": {"r²SCAN": 0.22, "LAK": 0.23, "HSE06": 0.23}, "standard_deviation": {"r²SCAN": 0.26, "LAK": 0.27, "HSE06": 0.27}, "least": {"r²SCAN": -0.26, "LAK": -0.27, "HSE06": -0.27}, "most": {"r²SCAN": 0.67, "LAK": 0.67, "HSE06": 0.72}}, "the In 3d shift of the nearest metal to an H on metal at charge −1, with the hole, in eV": {"values": 16, "how_many_of_those_are_of_a_form_that": {"is of a sort that usually isn't the lowest at this charge": 16, "relaxes to another structure in HSE06": 1, "leaves a lasting rearrangement of the film": 4}, "mean": {"r²SCAN": -0.08, "LAK": -0.1, "HSE06": -0.1}, "standard_deviation": {"r²SCAN": 0.33, "LAK": 0.34, "HSE06": 0.35}, "least": {"r²SCAN": -0.79, "LAK": -0.84, "HSE06": -0.83}, "most": {"r²SCAN": 0.37, "LAK": 0.35, "HSE06": 0.37}, "mean_by_the_atom's_neighbours,_or_for_a_hydroxyl's_H_by_its_O's": {"4 O and 1 H (5 values)": {"r²SCAN": -0.15, "LAK": -0.17, "HSE06": -0.18}, "5 O and 1 H (10 values)": {"r²SCAN": -0.03, "LAK": -0.04, "HSE06": -0.03}}}, "the O 1s shift of a hydroxyl's O at charge +1, with the hole, in eV": {"values": 32, "how_many_of_those_are_of_a_form_that": {"leaves a lasting rearrangement of the film": 4, "lies over another that a wider search found at its site": 1}, "mean": {"r²SCAN": 1.41, "LAK": 1.55, "HSE06": 1.43}, "standard_deviation": {"r²SCAN": 0.36, "LAK": 0.37, "HSE06": 0.38}, "least": {"r²SCAN": 0.76, "LAK": 0.88, "HSE06": 0.73}, "most": {"r²SCAN": 2.18, "LAK": 2.34, "HSE06": 2.22}, "mean_by_the_atom's_neighbours,_or_for_a_hydroxyl's_H_by_its_O's": {"GaZn (3 values)": {"r²SCAN": 1.66, "LAK": 1.79, "HSE06": 1.67}, "In2 (4 values)": {"r²SCAN": 1.09, "LAK": 1.25, "HSE06": 1.11}, "In2Ga (8 values)": {"r²SCAN": 1.67, "LAK": 1.82, "HSE06": 1.7}, "In2Zn (4 values)": {"r²SCAN": 1.3, "LAK": 1.43, "HSE06": 1.31}, "InGa (5 values)": {"r²SCAN": 1.55, "LAK": 1.68, "HSE06": 1.57}}}, "the O 1s shift of a hydroxyl's O at charge −1 (with two electrons trapped on metals), with the hole, in eV": {"values": 32, "how_many_of_those_are_of_a_form_that": {"is of a sort that in HSE06 is almost never as stable as charge +1, except in Ga-rich films with no In": 32, "leaves a lasting rearrangement of the film": 13, "is shallow in r²SCAN, and may ionise in a larger cell": 21, "lies over another that a wider search found at its site": 13, "relaxes to another structure in HSE06": 1}, "mean": {"r²SCAN": 1.14, "LAK": 1.24, "HSE06": 1.12}, "standard_deviation": {"r²SCAN": 0.5, "LAK": 0.51, "HSE06": 0.52}, "least": {"r²SCAN": 0.41, "HSE06": 0.35}, "mean_by_the_atom's_neighbours,_or_for_a_hydroxyl's_H_by_its_O's": {"In2Ga (9 values)": {"r²SCAN": 1.27, "LAK": 1.39, "HSE06": 1.27}, "In2Zn (3 values)": {"r²SCAN": 1.23, "LAK": 1.33, "HSE06": 1.21}, "In3 (3 values)": {"r²SCAN": 1.07, "LAK": 1.17, "HSE06": 1.03}, "InGa (6 values)": {"r²SCAN": 1.42, "LAK": 1.53, "HSE06": 1.43}, "InGaZn (3 values)": {"r²SCAN": 0.71, "LAK": 0.8}}}, "the O 1s shift of the most changed O within 4 Å at charge −1, with the hole, in eV": {"values": 32, "how_many_of_those_are_of_a_form_that": {"lies over another that a wider search found at its site": 1, "is of a sort that usually isn't the lowest at this charge": 32, "leaves a lasting rearrangement of the film": 9, "relaxes to another structure in HSE06": 1}, "mean": {"r²SCAN": -0.23, "LAK": -0.24, "HSE06": -0.23}, "standard_deviation": {"r²SCAN": 0.39, "LAK": 0.4, "HSE06": 0.41}, "least": {"r²SCAN": -0.87, "LAK": -0.88, "HSE06": -0.9}, "most": {"r²SCAN": 0.75, "LAK": 0.77, "HSE06": 0.79}, "mean_by_the_atom's_neighbours,_or_for_a_hydroxyl's_H_by_its_O's": {"In2Ga (7 values)": {"r²SCAN": -0.21, "LAK": -0.22, "HSE06": -0.21}, "In2Ga2 (5 values)": {"r²SCAN": -0.03, "LAK": -0.03, "HSE06": -0.04}, "In3Zn (6 values)": {"r²SCAN": -0.43, "LAK": -0.45, "HSE06": -0.44}}}, "the Zn 2p shift of the most changed metal within 4 Å at charge +1, with the hole, in eV": {"values": 4, "how_many_of_those_are_of_a_form_that": {"leaves a lasting rearrangement of the film": 1}, "mean": {"r²SCAN": 0.37, "LAK": 0.38, "HSE06": 0.39}, "standard_deviation": {"r²SCAN": 0.21, "LAK": 0.21, "HSE06": 0.21}, "least": {"r²SCAN": 0.16, "LAK": 0.15, "HSE06": 0.18}}, "the Zn 2p shift of the nearest metal to an H on metal at charge −1, with the hole, in eV": {"values": 7, "how_many_of_those_are_of_a_form_that": {"lies over another that a wider search found at its site": 1, "is of a sort that usually isn't the lowest at this charge": 7, "leaves a lasting rearrangement of the film": 2}, "mean": {"r²SCAN": -0.12, "LAK": -0.15, "HSE06": -0.15}, "standard_deviation": {"r²SCAN": 0.2, "LAK": 0.2, "HSE06": 0.21}, "least": {"r²SCAN": -0.39, "LAK": -0.42, "HSE06": -0.42}, "most": {"r²SCAN": 0.25, "LAK": 0.24, "HSE06": 0.26}}, "the change from the perfect film in the mean initial-state shift of the O other than a hydroxyl's within 4 Å of the defect at charge +1, in eV": {"values": 32, "how_many_of_those_are_of_a_form_that": {"leaves a lasting rearrangement of the film": 4, "lies over another that a wider search found at its site": 1}, "mean": {"r²SCAN": 0.11}, "standard_deviation": {"r²SCAN": 0.06}, "least": {"r²SCAN": -0.1}, "most": {"r²SCAN": 0.19}}, "the change from the perfect film in the mean initial-state shift of the O other than a hydroxyl's within 4 Å of the defect at charge −1 (with two electrons trapped on metals), in eV": {"values": 32, "how_many_of_those_are_of_a_form_that": {"is of a sort that in HSE06 is almost never as stable as charge +1, except in Ga-rich films with no In": 32, "leaves a lasting rearrangement of the film": 13, "is shallow in r²SCAN, and may ionise in a larger cell": 21, "lies over another that a wider search found at its site": 13, "relaxes to another structure in HSE06": 1}, "mean": {"r²SCAN": -0.06}, "standard_deviation": {"r²SCAN": 0.09}, "least": {"r²SCAN": -0.24}, "most": {"r²SCAN": 0.16}}, "the change from the perfect film in the mean initial-state shift of the O within 4 Å of the defect at charge −1, in eV": {"values": 32, "how_many_of_those_are_of_a_form_that": {"lies over another that a wider search found at its site": 1, "is of a sort that usually isn't the lowest at this charge": 32, "leaves a lasting rearrangement of the film": 9, "relaxes to another structure in HSE06": 1}, "mean": {"r²SCAN": -0.1}, "standard_deviation": {"r²SCAN": 0.07}, "least": {"r²SCAN": -0.2}, "most": {"r²SCAN": 0.05}}, "the change from the perfect film in the number of the cell's O other than a hydroxyl's with an initial-state shift of over +0.8 eV at charge +1": {"values": 32, "how_many_of_those_are_of_a_form_that": {"leaves a lasting rearrangement of the film": 4, "lies over another that a wider search found at its site": 1}, "mean": {"r²SCAN": 0.59}, "standard_deviation": {"r²SCAN": 0.71}, "least": {"r²SCAN": -1.0}, "most": {"r²SCAN": 2.0}}, "the change from the perfect film in the number of the cell's O other than a hydroxyl's with an initial-state shift of over +0.8 eV at charge −1 (with two electrons trapped on metals)": {"values": 32, "how_many_of_those_are_of_a_form_that": {"is of a sort that in HSE06 is almost never as stable as charge +1, except in Ga-rich films with no In": 32, "leaves a lasting rearrangement of the film": 13, "is shallow in r²SCAN, and may ionise in a larger cell": 21, "lies over another that a wider search found at its site": 13, "relaxes to another structure in HSE06": 1}, "mean": {"r²SCAN": -0.09}, "standard_deviation": {"r²SCAN": 0.86}, "least": {"r²SCAN": -3.0}, "most": {"r²SCAN": 2.0}}, "the change from the perfect film in the number of the cell's O with an initial-state shift of over +0.8 eV at charge −1": {"values": 32, "how_many_of_those_are_of_a_form_that": {"lies over another that a wider search found at its site": 1, "is of a sort that usually isn't the lowest at this charge": 32, "leaves a lasting rearrangement of the film": 9, "relaxes to another structure in HSE06": 1}, "mean": {"r²SCAN": 0.16}, "standard_deviation": {"r²SCAN": 0.51}, "least": {"r²SCAN": -1.0}, "most": {"r²SCAN": 1.0}}}